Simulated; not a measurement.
{"formula": "BaMgAg4Zn2", "space_group": "R-3m", "property": "optical response and colour of a metal", "method": {"name": "r²SCAN", "program": "dft", "known_error": "In our tests on 21 metals, its reflectance near 633 nm missed the measured one by 4 percentage points in the median, but by 19 to 28 in copper, TiN and AuAl₂, and in an earlier test by 38 in VN."}, "notes": ["The spectrum is that of independent particles, without local fields or spin–orbit coupling. The free electrons' damping isn't calculated, but taken as 0.1 eV. The transitions between bands are smeared by 0.1 eV, and their lifetimes, which would smooth peaks and dips, are left out.", "A reflectance is a flat surface's at normal incidence, and the colour is that of its mirror reflection in daylight. They and ε are means over polarisations. The film is free-standing and has that mean ε, and the sunlight is AM1.5G. The sphere is far smaller than the wavelength, and a value for a range is a mean over photon energy. The dip is the lowest clear local minimum from 390 to 750 nm, and its place is only rough.", "r²SCAN puts the filled d bands of Ag too high, so any transitions from them begin too low, in a true metal by some tenths of an eV.", "The lowest plasmon is taken as the first energy at which ε₁ rises through zero with an ε₂ under 2, or under 5 if that zero is sharp. The strongest peak of energy loss can lie far higher."], "values": {"unscreened_plasma_energy_of_free_electrons_eV": 5.47, "least_unscreened_plasma_energy_over_polarisations_eV": 3.77, "polarisation_of_plasmon_and_onset": "across c", "lowest_plasmon_eV": 7.79, "interband_onset_eV": null, "reflectance_percent": {"450 nm": 55, "550 nm": 75, "633 nm": 82, "650 nm": 83}, "permittivity_at_633_nm": {"ε1": -15, "ε2": 7.8}, "dip_in_reflectance": {"wavelength_nm": 460, "reflectance_percent": 54}, "interband_ε2": {"0.5 eV": 101, "0.75 eV": 58, "1 eV": 33, "1.25 eV": 25, "1.5 eV": 18, "2 eV": 7.2, "3 eV": 7.3, "5 eV": 3.4}, "plasmonic_quality_−ε1/ε2_at_633_nm": 1.9, "colour_CIELAB": {"L*": 90, "a*": -1, "b*": 14, "C*": 14}, "sunlight_absorbed_by_an_opaque_piece_percent": 22, "daylight_through_a_10_nm_film_percent": 40, "width_of_hyperbolic_range_eV": 0.0, "absorption_of_a_small_sphere_in_water_um2_per_um3": {"400 to 700 nm": 25, "700 to 1350 nm": 2.2}, "mean_interband_ε2_from_800_to_2500_nm": 42}, "structure": {"cell": {"a": 4.532, "c": 29.034}, "sites": [["Ba", "3a", 0, 0, 0], ["Mg", "3b", 0, 0, 0.5], ["Ag", "6c", 0, 0, 0.1276], ["Ag", "6c", 0, 0, 0.4096], ["Zn", "6c", 0, 0, 0.2317]], "relaxed_in": "r²SCAN", "starting_structure": "a calculated one from the Alexandria database"}, "ground_state": {"method": "r²SCAN", "program": "dft", "energy_above_hull_meV_per_atom": 107, "magnetic_order": "none"}, "notes_on_the_results": {"notes": ["The free electrons' plasma energy is 5.47 eV (6.1 across c and 3.8 along c). The plasmon is given for light polarised across c, where the crystal conducts best. With the transitions between bands, the lowest plasmon lies at 7.79 eV, where that polarisation's ε₁ rises through zero and ε₂, with the free electrons' part, is 1.4. By axis, the lowest plasmons are: 7.79 eV across c and 7.52 eV (a zero at 0.82 eV is too damped) along c.", "Up to 8 eV, the mean ε₂ of the transitions between bands has a local peak of 3.4 at 5.0 eV. For light polarised across c, the ε₂ of the transitions between bands is already over 1 at 0.3 eV, the lowest energy that is looked at, so no onset is given. A clear window, in which it stays under 1 just above the plasmon, is looked for only where the plasmon lies under 5 eV.", "At 633 nm, by axis, ε is −16 + 4.5i across c and −13 + 15i along c. Depending on the polarisation, it reflects 88% across c and 70% along c, a contrast of 17 points by the unrounded values.", "Between 0.5 and 5 eV, a small sphere of it in water absorbs with its most prominent peak at 4.04 eV, where its cross-section for each volume is 157 μm² per μm³ and ε is −3.0 + 2.3i for the polarisation that absorbs most. The sphere's plasmon needs ε₁ near −3.5 and a small ε₂.", "From 0.83 eV to 1.13 eV, ε₁ is negative for one polarisation and positive for another, and that is the widest of several such stretches. But to count as hyperbolic it has to be larger in size than ε₂ in both, and no such range is 0.05 eV wide. Within that stretch it comes nearest at 1.00 eV, where ε is −71 + 31i across c and 12 + 46i along c."]}, "run_times": {"this_property": ["r²SCAN single point with independent-particle optics (8 atoms, 432 k-points, 117 bands, k·p interpolation between the k-points): 1.7 min on 4 vCPUs (Intel Xeon)."]}}